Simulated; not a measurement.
{"formula": "YPd2P2", "space_group": "P4/nmm", "property": "plasma frequency and Fermi velocity", "method": {"name": "r²SCAN", "program": "The DFT code and BoltzTraP2 26.3.1", "known_error": "In our tests on 28 metals, its plasma frequencies missed the measured ones by 13% in the median and were mostly too high, most of all in the magnets Fe and FeSn, at 1.7 and 2.6 times the measured."}, "notes": ["BoltzTraP2 interpolated the bands from 765 irreducible k-points. The sums over the Fermi surface are at 300 K, without spin–orbit coupling. The plasma frequency is Drude's, unscreened. All electrons are taken to have one mean free path λ, which isn't calculated. Correlations that make electrons heavier are left out."], "structure": {"origin_choice": 2, "cell": {"a": 4.248, "c": 9.416}, "sites": [["Y", "2c", 0.25, 0.25, 0.257], ["Pd", "2a", 0.75, 0.25, 0], ["Pd", "2c", 0.25, 0.25, 0.6177], ["P", "2b", 0.75, 0.25, 0.5], ["P", "2c", 0.25, 0.25, 0.8666]], "relaxed_in": "r²SCAN", "starting_structure": "a guess, made by putting other elements into a known structure and scaling its cell"}, "values": {"plasma_frequency_eV": 4.15, "rms_fermi_velocity_1e5_m_per_s": 6.54, "resistivity_times_mean_free_path_1e-16_ohm_m2": 19.2, "lowest_plasma_frequency_eV": 2.7, "highest_plasma_frequency_eV": 4.71, "resistivity_times_mean_free_path_along_best_axis_1e-16_ohm_m2": 14.8, "resistivity_times_mean_free_path_along_worst_axis_1e-16_ohm_m2": 48.3}, "ground_state": {"method": "r²SCAN", "program": "dft", "energy_above_hull_meV_per_atom": 114, "magnetic_order": "none"}, "notes_on_the_results": {"notes": ["The plasma frequency is 4.71 eV in the ab plane and 2.70 along c, with a root mean square of 4.15. On their own k-mesh, these sums have 0.26 states per eV and atom at the Fermi level.", "The resistivity times λ is 14.8 × 10⁻¹⁶ Ω m² in the ab plane and 48.3 along c, with a harmonic mean of 19.2.", "The remaining notes are on the crystal's structure and ground state.", "Another structure of this formula, one from the Materials Project in space group I4/mmm, lies 68 meV per atom below the crystal."]}, "run_times": {"this_property": ["r²SCAN single point with band energies (10 atoms, 294 k-points, bands at 56 k-points): 15 s on 4 vCPUs (Intel Xeon).", "r²SCAN single point with band energies, 6 runs (10 atoms, 294 k-points): from 6 s (bands at 126 k-points) to 16 s (bands at 320 k-points) on 16 vCPUs, summing to 57 s.", "BoltzTraP2, band interpolation and Boltzmann transport, 4 runs (10 atoms, 6 bands): from 3 s (56 irreducible k-points) to 9 s (765 irreducible k-points) on 4 vCPUs (AMD EPYC), summing to 22 s.", "Together these used 18 vCPU-minutes."]}}